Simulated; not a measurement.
{"formula": "ScZrSe3", "space_group": "C2/m", "property": "Bader charges", "method": {"name": "r²SCAN, with Bader's analysis of the density", "program": "our DFT code", "known_error": "In our tests on over 100 crystals, our DFT code's and VASP's mean charges of an element differed by 0.01 e in the median, and by about 0.3 e at most, in perchlorates, where our DFT code's match a calculation with all the electrons."}, "notes": ["A Bader charge is not an oxidation state: in a salt it's usually smaller, and in an alloy it also counts how the atoms share the space.", "Our own script averages the atoms' charges, and gives any maximum of the density on a bond between two like atoms of a non-metal or metalloid to those atoms.", "Electrons between the atoms, as in an electride, count as an atom's unless the density has a maximum there."], "values": {"mean_charges_e": {"Sc": 1.73, "Zr": 1.91, "Se": -1.21}, "mean_basin_volumes_Å3": {"Sc": 10.9, "Zr": 14.1, "Se": 31.3}}, "structure": {"cell": {"a": 6.598, "b": 11.564, "c": 6.606, "beta": 109.55}, "sites": [["Sc", "4g", 0, 0.1651, 0], ["Zr", "4h", 0, 0.3412, 0.5], ["Se", "4i", 0.2465, 0, 0.2463], ["Se", "8j", 0.2486, 0.1682, 0.7488]], "relaxed_in": "r²SCAN", "starting_structure": "a calculated one from the Alexandria database"}, "ground_state": {"method": "r²SCAN", "program": "our DFT code", "energy_above_hull_meV_per_atom": 51, "magnetic_order": "none"}, "run_times": {"this_property": ["Our DFT code, r²SCAN single point with Bader charges (10 atoms, 448 k-points): 24 s on 16 vCPUs (Intel Xeon)."]}}